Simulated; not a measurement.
{"film": "amorphous In–Zn oxide (In:Zn = 1:3)", "defect": "one H in an oxygen vacancy", "method": "Plane-wave PAW DFT in VASP 6.6.1, with the potentials In_d, Ga_d_GW, Zn, O and H, at 450 eV, in a periodic amorphous cell of about 72 metal atoms, made self-consistent at the one k-point (¼, ¼, ¼). Each run begins with a rough one in PBEsol, which in a charged cell gives a BRMIX warning, as it starts from neutral atoms. Every run is a single point at a structure that r²SCAN relaxed in our DFT code, in a cell that a learned potential had quenched. A defect's structure is a minimum from a search about one site. It needn't be the lowest there, nor its charge the stable one. The cell has one defect for about 100 O, and a uniform background cancels any charge. Its O are matched to the perfect film's by the least movement, which also names any vacant site, and a distance from the defect is from the nearest of that site and its H. r²SCAN and LAK are meta-GGAs, and HSE06 is a screened hybrid. A shift is a core electron's binding energy, as XPS sees it, less its element's mean in the perfect cell. An initial-state shift has no hole, and is that of the depth of r²SCAN's 1s level, for the metals too. A shift with the hole comes from the cost in total energy of taking an electron from one atom's O 1s, In 3d, Ga 2p or Zn 2p shell and out of the cell, while the valence electrons relax, without spin, and the atoms and the other core electrons are held. That cost less the 1s level's depth is set against its mean over eight O, or two atoms of that metal, drawn at random from the perfect cell, and the difference is added to the initial-state shift. A defect's cell is aligned with the perfect one on the levels of the half of the atoms that lie furthest from the defect. The atoms described are any hydroxyl's O, the nearest metal to any H on metal and, where electrons are trapped, the nearby metal or pair of metals whose spheres gain most s electrons in r²SCAN. Beside an H, those must also match the metals that hold the electrons in our DFT code. If that leaves no O or no metal, the most changed one is added, which is that within 4 Å whose 1s level the defect moves most, up or down. In, Ga and Zn count as bonded to O within 2.65, 2.35 and 2.5 Å, and to H within 2.45, 2.2 and 2.25, and H to O within 1.3.", "film's_making": "The film is modelled by 7 cubic, periodic and stoichiometric cells of 153 atoms, with no surface and no hydrogen of their own. A learned potential cooled each from a melt, at 30 K/ps from 1,900 to 700 K, at no pressure. Most compositions were cooled more slowly, but those like this one then tend to crystallise. 3 more of this film's cells were dropped for beginning to crystallise. r²SCAN relaxed the cells to zero pressure, though a cube keeps a shear stress of about 1 GPa, and aged them: it put a vacancy (neutral, and +2) or a proton at each O, or a hydride beside each metal atom, relaxed, undid that and relaxed again, and kept any form that was over 0.04 eV lower with no O–O or metal–metal bond. A wider search can still find lower ones. A sputtered or ALD film isn't made so, and its structure may differ.", "known_errors": "An initial-state shift can have the wrong sign beside a defect: in our first 450 or so defects, r²SCAN's hole added 0.4 to 1.0 eV at a hydroxyl, and took 0.3 to 1.0 eV from a metal with trapped electrons, 0.2 ± 0.1 from a hydride's metal and 0.1 ± 0.2 from an O beside a vacancy. Beside a charged defect that was alone, with no free carriers, the shifts would be roughly 0.2 eV higher for each positive charge and lower for each negative one, which can be 100% of them, and that isn't added. The few drawn atoms leave the zero of the shifts with a hole unsure by about 0.04 eV, or 8% of a shift of 0.5 eV. In five defects' cells, a cutoff of 600 eV or four k-points moved r²SCAN's shifts by at most 0.01 eV, or 2% of their mean size. Between gases, such shifts were within about 5% of those of PySCF with all electrons, though each metal had only two or three gases. No larger cell was tried, and no second code has repeated a film.", "lab_check": "Against hydroxyls' measured O 1s shifts in eight crystalline hydroxides and oxyhydroxides, r²SCAN's were 14% (0.16 eV) off on average, mostly too small, which passes our bar of 25%. LAK's and HSE06's were 12% off. In amorphous InGaZnO₄, ZnGa₂O₄ and ZnAl₂O₄, seven separations of O 1s from a metal's line, less the same in that metal's own oxide, were 92% (0.23 eV) off in r²SCAN, which misses that bar, though the sources themselves scatter by 0.1 to 0.3 eV. The shifts of metal–metal bonds in GaSe and InSe had the right sign and were 33% too small, but are too few for a test. No shift at a vacancy or a hydride was checked.", "series": "XPS shifts: single H atoms in oxygen vacancies in amorphous In–Zn oxide (In:Zn = 1:3)", "cell": {"name": "cell 3, site 77", "atoms_with_no_defect": "In18 Zn54 O81", "side_Å": 12.39, "film's_density_g/cm³": 6.03}, "charge": "+1", "hydrogen_is": "H on metal", "metals_about_the_vacant_site_in_the_perfect_film": "In2Zn2", "atoms_within_4_Å_of_the_defect_or_described_below,_by_their_numbers_in_this_cell,_xyz_in_Å": "the vacant site: 0.39 0.37 -0.09; H 152: 0.00 0.00 0.00; Zn 52: 0.17 -0.27 1.57; Zn 36: -1.78 -0.32 -0.18; In 4: 2.06 -1.07 -1.16; O 138: 1.42 0.47 -2.40; In 0: 2.36 1.79 0.86; O 141: -1.99 1.78 0.05; Zn 39: -0.52 2.97 -0.33; O 78: 1.23 1.07 2.46; O 75: 3.07 -0.18 0.41; O 123: -1.62 -0.70 -2.18; O 132: 0.74 -2.62 -1.03; O 150: -1.76 -2.35 0.15; Zn 22: -0.02 -2.91 0.82; O 106: 0.93 -1.94 2.17; Zn 46: -0.36 0.46 -3.15; O 91: -1.31 -0.30 2.95; O 87: 1.06 3.41 0.89; O 73: 0.63 3.44 -1.83; In 9: -1.15 -2.87 -2.01; O 77: -3.70 -0.19 0.55; O 82: 3.24 2.78 -0.76; In 14: 2.44 2.32 -2.71; Zn 49: -0.39 1.35 3.60", "atoms": [{"line": "O 1s of atom 78", "is": "the most changed O within 4 Å", "neighbours_(and_how_many_O_each_metal_has)": "Zn at 1.93 Å (3 O), Zn at 2.00 Å (4 O), In at 2.09 Å (5 O), In at 2.13 Å (6 O)", "from_the_defect_Å": 2.77, "in_the_perfect_film": "Zn at 1.95 Å (4 O), Zn at 1.98 Å (4 O), In at 2.08 Å (6 O), In at 2.08 Å (6 O)", "moved_from_there_Å": 0.11, "initial-state_shift_in_r²SCAN_eV": -0.34, "of_which_the_change_from_the_perfect_film_eV": 0.27, "shift_with_the_hole_eV": {"r²SCAN": -0.21, "LAK": -0.21, "HSE06": -0.19}}, {"line": "Zn 2p of atom 52", "is": "the nearest metal to an H on metal", "neighbours": "O at 1.93, 1.93 and 2.03 Å; H at 1.60 Å; nearest metal Zn at 2.62 Å", "from_the_defect_Å": 1.6, "in_the_perfect_film": "O at 1.92, 1.93, 1.95 and 1.99 Å; nearest metal Zn at 2.63 Å", "moved_from_there_Å": 0.12, "initial-state_shift_in_r²SCAN_eV": 0.77, "of_which_the_change_from_the_perfect_film_eV": 0.75, "shift_with_the_hole_eV": {"r²SCAN": 0.26, "LAK": 0.2, "HSE06": 0.23}}], "other_atoms_within_4_Å": {"columns": "the atom (and its neighbours), its distance from the defect in Å, its initial-state shift in r²SCAN, and the change in that from the perfect film, in eV", "rows": ["Zn 36 (4 O and 1 H, was 5 O) 1.82 0.46 0.27", "In 4 (4 O, was 5 O) 2.45 0.12 0.24", "O 138 (In2Zn, was In2Zn2) 2.54 -0.04 -0.13", "In 0 (5 O, was 6 O) 2.61 -0.22 0.17", "O 141 (InZn3) 2.67 0.17 0.04", "Zn 39 (4 O) 2.77 0.17 0.12", "O 75 (In3, was In4) 2.78 0.21 0.19", "O 123 (InZn3) 2.81 0.58 -0.01", "O 132 (In2Zn2) 2.91 -0.18 0.11", "O 150 (InZn3) 2.94 -0.17 -0.08", "Zn 22 (4 O) 3.03 -0.23 -0.03", "O 106 (InZn3) 3.06 -0.08 0.00", "Zn 46 (4 O) 3.16 0.03 -0.12", "O 91 (InZn3) 3.24 0.05 -0.07", "O 87 (InZn3) 3.26 -0.38 0.14", "O 73 (InZn3) 3.54 -0.18 -0.04", "In 9 (6 O) 3.69 0.04 -0.05", "O 77 (In2Zn2) 3.74 0.40 0.13", "O 82 (In2Zn2) 3.80 -0.10 -0.01", "In 14 (6 O) 3.86 -0.26 -0.01", "Zn 49 (4 O) 3.87 0.02 -0.02"]}, "initial-state_shifts_in_r²SCAN_of_the_cell's_80_O": {"mean_change_from_the_perfect_film_of_the_13_within_4_Å_eV": 0.04, "greatest_eV": {"here": 0.59, "at_the_same_sites_in_the_perfect_film": 0.59}, "number_over_+0.8_eV": {"here": 0, "at_the_same_sites_in_the_perfect_film": 0}}, "rough_addition_to_the_shifts_beside_the_defect_if_it_were_alone,_with_no_background_or_free_carriers,_as_a_point_charge_in_the_film's_calculated_static_permittivity_eV": 0.2, "mean_seconds_for_one_hole_on_16_vCPUs,_with_the_last_two_starting_from_r²SCAN's_orbitals": {"the start in PBEsol": 182, "r²SCAN": 316, "LAK": 489, "HSE06": 1798}, "run_times": ["r²SCAN ground state, with core levels and field gradients, in VASP, 2 runs (153 atoms): 362 to 436 s each on 16 vCPUs (AMD EPYC, Intel Xeon).", "single points with a core hole in r²SCAN, then LAK, then HSE06, in VASP, 2 runs (153 atoms): 2,683 to 2,888 s each on 16 vCPUs (Intel Xeon).", "LAK ground state, with core levels and field gradients, in VASP (153 atoms): 455 s on 16 vCPUs (Intel Xeon).", "HSE06 ground state, with core levels and field gradients, in VASP (153 atoms): 1,383 s on 16 vCPUs (Intel Xeon)."]}